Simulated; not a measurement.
{"formula": "BaSrIn6", "space_group": "Pmm2", "property": "optical response and colour of a metal", "method": {"name": "r²SCAN", "program": "dft", "known_error": "In our tests on 21 metals, its reflectance near 633 nm missed the measured one by 4 percentage points in the median, but by 19 to 28 in copper, TiN and AuAl₂, and in an earlier test by 38 in VN."}, "notes": ["The spectrum is that of independent particles, without local fields or spin–orbit coupling. The free electrons' damping isn't calculated, but taken as 0.1 eV. The transitions between bands are smeared by 0.1 eV, and their lifetimes, which would smooth peaks and dips, are left out.", "A reflectance is a flat surface's at normal incidence, and the colour is that of its mirror reflection in daylight. They and ε are means over polarisations. The film is free-standing and has that mean ε, and the sunlight is AM1.5G. The sphere is far smaller than the wavelength, and a value for a range is a mean over photon energy. The dip is the lowest clear local minimum from 390 to 750 nm, and its place is only rough.", "The lowest plasmon is taken as the first energy at which ε₁ rises through zero with an ε₂ under 2, or under 5 if that zero is sharp. The strongest peak of energy loss can lie far higher. Over 8 eV ε₁ often grazes zero, so the plasmon can be many eV wide, and another zero could have counted. Its energy hasn't been tested against measurement."], "structure": {"cell": {"a": 4.911, "b": 6.72, "c": 7.374}, "sites": [["Ba", "1a", 0, 0, 0], ["Sr", "1d", 0.5, 0.5, 0.1805], ["In", "1b", 0, 0.5, 0.8288], ["In", "1c", 0.5, 0, 0.3511], ["In", "2g", 0, 0.268, 0.4566], ["In", "2h", 0.5, 0.2362, 0.7219]], "relaxed_in": "r²SCAN", "starting_structure": "a calculated one from the Alexandria database"}, "values": {"unscreened_plasma_energy_of_free_electrons_eV": 4.48, "least_unscreened_plasma_energy_over_polarisations_eV": 1.65, "polarisation_of_plasmon_and_onset": "along b", "lowest_plasmon_eV": 10.43, "interband_onset_eV": null, "reflectance_percent": {"450 nm": 63, "550 nm": 62, "633 nm": 63, "650 nm": 63}, "permittivity_at_633_nm": {"ε1": -3.2, "ε2": 24}, "dip_in_reflectance": {"wavelength_nm": 570, "reflectance_percent": 62}, "interband_ε2": {"0.5 eV": 55, "0.75 eV": 47, "1 eV": 32, "1.25 eV": 27, "1.5 eV": 24, "2 eV": 24, "3 eV": 15, "5 eV": 3.1}, "plasmonic_quality_−ε1/ε2_at_633_nm": 0.13, "colour_CIELAB": {"L*": 83, "a*": 0, "b*": -1, "C*": 1}, "sunlight_absorbed_by_an_opaque_piece_percent": 35, "daylight_through_a_10_nm_film_percent": 19, "width_of_hyperbolic_range_eV": 0.16, "absorption_of_a_small_sphere_in_water_um2_per_um3": {"400 to 700 nm": 12, "700 to 1350 nm": 3.6}, "mean_interband_ε2_from_800_to_2500_nm": 36}, "ground_state": {"method": "r²SCAN", "program": "dft", "energy_above_hull_meV_per_atom": 96, "magnetic_order": "none"}, "notes_on_the_results": {"notes": ["The free electrons' plasma energy is 4.48 eV (4.8 along a, 5.8 along b and 1.7 along c). The plasmon is given for light polarised along b, where the crystal conducts best. With the transitions between bands, the lowest plasmon lies at 10.43 eV, where that polarisation's ε₁ rises through zero and ε₂, with the free electrons' part, is 0.29.", "For light polarised along b, the ε₂ of the transitions between bands is already over 1 at 0.3 eV, the lowest energy that is looked at, so no onset is given. A clear window, in which it stays under 1 just above the plasmon, is looked for only where the plasmon lies under 5 eV.", "At 633 nm, by axis, ε is −14 + 25i along a, −8.5 + 17i along b and 13 + 30i along c. Depending on the polarisation, it reflects 69% along a, 63% along b and 56% along c, a contrast of 14 points by the unrounded values.", "The absorption of a small sphere of it in water has no strong, clear peak between 0.5 and 5 eV, but rises to 151 μm² per μm³ by 5 eV. The sphere's plasmon needs ε₁ near −3.5 and a small ε₂.", "From 0.88 eV to 1.04 eV the crystal is hyperbolic: ε₁ is negative for one polarisation and positive for another, and in both larger in size than ε₂. The loss matters least at 0.96 eV, where ε is −27 + 52i along a, −40 + 38i along b and 23 + 16i along c. Its lower end is set by the negative ε₁, and just beyond it ε is −47 + 48i along b. Its upper end is set by the negative ε₁, and just beyond it ε is −32 + 33i along b."]}, "run_times": {"this_property": ["r²SCAN single point with independent-particle optics (8 atoms, 240 k-points, 60-point k-mesh for the optics, 126 bands, k·p interpolation between the k-points): 59 s on 4 vCPUs (AMD EPYC)."]}}